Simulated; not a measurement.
{"formula": "AlSb", "crystal": "AlSb", "space_group": "F-43m", "property": "how much a point defect lowers the lattice thermal conductivity", "of": {"defect": "Sn on Al's site", "site": "4a (0, 0, 0)", "charge": 1, "unpaired_electrons": 0, "guest's_distance_from_that_site_in_r²SCAN_Å": 0.0, "masses_amu": {"Sn": 118.7, "Al": 27.0}, "1e20_per_cm3_as_percent_of_the_atoms": 0.3}, "series": ["Defects on Al's site in AlSb, at a charge of +1, as scatterers of heat", "Sn on Al's site in AlSb, at each charge, as a scatterer of heat", "Sn on Al's site in different crystals, at a charge of +1, as a scatterer of heat"], "method": {"programs": "VASP 6.6.1 for the forces, phono3py 4.13 for three-phonon scattering and the Boltzmann equation, FourPhonon 1.3 for four-phonon scattering, and our own scripts for the sum over the three lowest branches, isotope scattering (by Tamura's formula), relaxations, force constants and T-matrix", "steps": ["The defect's spin and starting structure were taken from a separate search of ours in VASP, among several structures.", "It was relaxed in r²SCAN in supercells of 64 and 216 sites, and from r²SCAN's structure in HSE06 and in PBEsol in 64, each at that method's own lattice constants, in a uniform background charge. Since one k-point can distort a defect in the small supercell, r²SCAN relaxed it there with 4 symmetric ones, and the force that one alone then leaves was taken out of the other two methods' relaxations. Its distances and stretching constants are given for the large supercell in r²SCAN, and for the small one in the other two.", "In each of those, force constants were calculated for the guest and its first neighbours, and for any far-moved or spin-bearing atoms and their neighbours, by moves of ±0.02 Å, with symmetry used for equivalent atoms. In r²SCAN's small supercell that was done for the nearest 17 atoms, out to about the second neighbours, and every method takes the outer ones' part from there. HSE06 and PBEsol take the change from the small supercell to the large one from r²SCAN. Further out, to about 12 Å, the change in the force constants comes from the defect's strain and the pure crystal's third-order constants.", "Each phonon's rate of scattering is the T-matrix's, which holds to all orders for one defect in an endless crystal (after Mingo and others, 2010). It's averaged over the defect's orientations, multiplied by the concentration, and added to the phonon's other rates. A rate that is given for a frequency is a weighted mean over the phonons within about 12% of it, each scaled to it as the fourth power (or within about 20% and as the square, for the pure crystal's). So near a sharp resonance it can be far from the rate at that very frequency. Mass and bonds interfere, so their separate parts don't add up to the whole. A resonance here is a frequency at which one scattering channel's phase shift rises through an odd multiple of π/2, where that channel scatters as strongly as it can. It may be sharp or very broad, and is counted only if the shift goes on by at least 0.1π before it falls back. The shifts are found with the crystal's spectrum smoothed over about 0.2% of its highest frequency, so a resonance that needs a sharper feature of that spectrum, such as a flat band's edge, isn't counted. In 200 tests on coarser grids of frequencies and wavevectors, 96% gave the same result within 3%. In the others the lowest resonance moved by up to 60%, or was found on only one grid.", "The pure crystal was relaxed in each method, at 0 K and with no thermal expansion. HSE06's was relaxed in r²SCAN with the hybrid's change in the forces and stress added, as found in a supercell of 64 atoms.", "Its harmonic force constants come from moving each atom by ±0.02 Å, in r²SCAN in a supercell of 216 atoms. HSE06's and PBEsol's are those, plus the method's own difference from r²SCAN in 64 atoms. Each supercell has one k-point, away from Γ, and a cutoff of 420 eV. The dipoles' long-range part has VASP's Born charges in PBEsol, and the electronic permittivity in r²SCAN from our DFT code. It's multiplied by 1.05 in HSE06 and 0.91 in PBEsol, as fitted to their distant force constants.", "Its third- and fourth-order constants were fitted to the forces in small, randomly shaken supercells, in r²SCAN and in PBEsol. HSE06 has no fit of its own. It takes r²SCAN's, with the third order multiplied by 1.04, the ratio of the two methods' cubic forces in one shaken supercell.", "The conductivity is the lattice's alone, with three-phonon, four-phonon and natural isotope scattering, and is a mean over directions unless one is named. Relaxation times were summed over a mesh of 29,791 wavevectors, except in the three lowest branches, which our own script summed over 6,000 distinct ones that crowd towards Γ. There the three- and four-phonon rates are interpolated, with the three-phonon ones near Γ calculated on meshes two and four times as fine. For longer waves than were calculated, both are taken to fall as the square of the frequency. What the full solution of the Boltzmann equation adds to the relaxation times' result was taken from a mesh of 9,261 wavevectors, and the tunnelling between branches was added."], "known_error": "This method missed our pass mark against measurements at 300 K. For 11 impurities that give few free carriers, r²SCAN's added thermal resistivity is typically off by a factor of 1.6, either way, where the mark was 1.5. The worst three are off by 2.5 to 3, and the conductivity itself typically by 22%. Of 21 pairs of their samples that differ clearly, 15 are in the right order. A twelfth impurity gave no result. It's much worse for dopants that give free carriers. For five in Si, 3C-SiC and GaN, the measured added resistivity is typically four times r²SCAN's, and can be far more, probably because the carriers' own scattering is left out. So these values aren't those of a crystal with that many free carriers. The change in the force constants is cut off beyond the nearest atoms, in every method alike. Against r²SCAN's own forces for a frozen sound wave, on ten dopants, that put the bonds' part of the scattering off by about 10% in the middle of the acoustic band, and by a typical factor of 1.5 (2.7 at worst) at the lowest frequencies tested, either way. Against published calculations of 12 defects, r²SCAN's added resistivity is within 40% for nine. For three shallow dopants it's about two to four times smaller than theirs, which we haven't explained."}, "results": {"r²SCAN": {"mean_conductivity_at_300_K_without_free_carriers_W_per_m_K": {"pure": 62.6, "1e17 per cm³": 62.5, "1e18 per cm³": 61.5, "1e19 per cm³": 54.0, "1e20 per cm³": 30.9, "1e21 per cm³": 11.6}, "defects_per_cm3_that_lower_it_by": {"a tenth": 6.7e+18, "half": 9.7e+19}, "with_1e20_defects_per_cm3": {"fall_at_300_K_percent": 51, "added_thermal_resistivity_at_300_K_m_K_per_kW": 16, "conductivity_at_300_K_with_part_of_the_scattering_W_per_m_K": {"the change of mass alone": 34.5, "the change of the bonds alone": 51.5}, "other_conductivities_W_per_m_K": {"at 200 K": {"pure": 104, "with_defects": 42.3}, "at 400 K": {"pure": 42.9, "with_defects": 24.4}, "at 600 K": {"pure": 25.1, "with_defects": 16.9}, "with boundaries that limit free paths to 20 nm, at 300 K": {"pure": 6.33, "with_defects": 5.01}, "with boundaries that limit free paths to 100 nm, at 300 K": {"pure": 17.9, "with_defects": 11.3}, "with boundaries that limit free paths to 1000 nm, at 300 K": {"pure": 42.6, "with_defects": 20.9}}, "below_which_half_of_the_heat_is_carried_by_relaxation_times_at_300_K": {"frequency_THz": {"pure": 1.9}, "free_path_nm": {"pure": 350}}, "mean_scattering_rates_of_phonons_at_300_K_per_ns": {"0.5 THz": {"by_the_defects": 0.047, "by_their_mass_alone": 0.042, "by_their_bonds_alone": 0.0034, "in_the_pure_crystal": 1.5}, "1 THz": {"by_the_defects": 1.4, "by_their_mass_alone": 1.1, "by_their_bonds_alone": 0.096, "in_the_pure_crystal": 2.8}, "1.5 THz": {"by_the_defects": 41, "by_their_mass_alone": 25, "by_their_bonds_alone": 1.3, "in_the_pure_crystal": 8.6}, "2 THz": {"by_the_defects": 47, "by_their_mass_alone": 34, "by_their_bonds_alone": 13, "in_the_pure_crystal": 19}, "3 THz": {"by_the_defects": 22, "by_their_mass_alone": 17, "by_their_bonds_alone": 6.7, "in_the_pure_crystal": 14}}}, "lowest_resonance": "none up to 3.7 THz, below which over 90% of the pure crystal's heat is carried", "the_guest's_neighbours": [{"to": "4 Sb", "distance_Å": 2.82, "stretching_constant_eV_per_Å2": 5.4}], "Al's_neighbours_in_the_pure_crystal": [{"to": "4 Sb", "distance_Å": 2.68, "stretching_constant_eV_per_Å2": 5.0}], "principal_stiffnesses_against_moving_that_atom_alone_eV_per_Å2": {"Sn": [9.0, 9.0, 9.0], "Al in the pure crystal": [8.2, 8.2, 8.2]}}, "PBEsol": {"mean_conductivity_at_300_K_without_free_carriers_W_per_m_K": {"pure": 40.7, "1e17 per cm³": 40.6, "1e18 per cm³": 40.2, "1e19 per cm³": 36.6, "1e20 per cm³": 23.9, "1e21 per cm³": 10.2}, "defects_per_cm3_that_lower_it_by": {"a tenth": 9.8e+18, "half": 1.7e+20}, "with_1e20_defects_per_cm3": {"fall_at_300_K_percent": 41, "added_thermal_resistivity_at_300_K_m_K_per_kW": 17, "conductivity_at_300_K_with_part_of_the_scattering_W_per_m_K": {"the change of mass alone": 26.0, "the change of the bonds alone": 36.5}, "other_conductivities_W_per_m_K": {"at 200 K": {"pure": 68.7, "with_defects": 33.9}, "at 400 K": {"pure": 28.0, "with_defects": 18.4}, "at 600 K": {"pure": 16.6, "with_defects": 12.4}, "with boundaries that limit free paths to 20 nm, at 300 K": {"pure": 5.02, "with_defects": 4.12}, "with boundaries that limit free paths to 100 nm, at 300 K": {"pure": 12.2, "with_defects": 8.51}, "with boundaries that limit free paths to 1000 nm, at 300 K": {"pure": 25.9, "with_defects": 15.4}}, "below_which_half_of_the_heat_is_carried_by_relaxation_times_at_300_K": {"frequency_THz": {"pure": 1.3}, "free_path_nm": {"pure": 400}}, "mean_scattering_rates_of_phonons_at_300_K_per_ns": {"0.5 THz": {"by_the_defects": 0.059, "by_their_mass_alone": 0.053, "by_their_bonds_alone": 0.0043, "in_the_pure_crystal": 1.7}, "1 THz": {"by_the_defects": 2.2, "by_their_mass_alone": 1.7, "by_their_bonds_alone": 0.13, "in_the_pure_crystal": 3.1}, "1.5 THz": {"by_the_defects": 49, "by_their_mass_alone": 35, "by_their_bonds_alone": 3.3, "in_the_pure_crystal": 17}, "2 THz": {"by_the_defects": 32, "by_their_mass_alone": 19, "by_their_bonds_alone": 15, "in_the_pure_crystal": 35}, "3 THz": {"by_the_defects": 7.6, "by_their_mass_alone": 5.2, "by_their_bonds_alone": 2.6, "in_the_pure_crystal": 35}}}, "lowest_resonance": "none up to 3.3 THz, below which over 90% of the pure crystal's heat is carried", "the_guest's_neighbours": [{"to": "4 Sb", "distance_Å": 2.81, "stretching_constant_eV_per_Å2": 5.4}], "Al's_neighbours_in_the_pure_crystal": [{"to": "4 Sb", "distance_Å": 2.67, "stretching_constant_eV_per_Å2": 5.0}], "principal_stiffnesses_against_moving_that_atom_alone_eV_per_Å2": {"Sn": [8.6, 8.6, 8.6], "Al in the pure crystal": [7.9, 7.9, 7.9]}}}, "structure": {"host": {"cell_in_Å": {"r²SCAN": {"a": 6.184}, "PBEsol": {"a": 6.169}}, "sites_in_r²SCAN": [["Al", "4a", 0.0, 0.0, 0.0], ["Sb", "4c", 0.25, 0.25, 0.25]], "starting_structure": "a measured one from the Crystallography Open Database"}, "the_guest's_place_in_r²SCAN_as_fractions_of_the_cell": [0.0, 0.0, 0.0], "nearby_atoms_in_r²SCAN_in_Å_from_the_guest_with_x_along_a_and_y_in_the_plane_of_a_and_b": [["Sn", 0.0, 0.0, 0.0], ["Sb", 1.63, 1.63, 1.63], ["Sb", -1.63, -1.63, 1.63], ["Sb", -1.63, 1.63, -1.63], ["Sb", 1.63, -1.63, -1.63], ["Al", 3.13, 3.13, -0.03], ["Al", -3.13, -3.13, -0.03], ["Al", -3.13, -0.03, -3.13], ["Al", 0.03, 3.13, -3.13], ["Al", 3.13, -0.03, 3.13], ["Al", 0.03, -3.13, 3.13], ["Al", 3.13, -3.13, 0.03], ["Al", -0.03, -3.13, -3.13], ["Al", 3.13, 0.03, -3.13], ["Al", -3.13, 3.13, 0.03], ["Al", -3.13, 0.03, 3.13], ["Al", -0.03, 3.13, 3.13]]}, "notes": {"on all the methods": ["These values are for this defect alone, spread at random, with no clusters or precipitates. The higher concentrations may be far more than the crystal can dissolve.", "A charged defect comes with free carriers or with other defects that balance its charge, and their own scattering is left out, as is any heat that carriers conduct. For a shallow dopant, the free carriers can scatter more than the dopant does.", "The charge's pull on the ions is included only within the supercell. In 16 tests in r²SCAN, carrying it on to 11 Å by Coulomb's law typically raised the added resistivity by about 10% (from −4 to +21%), so it's probably a little low here, unless other charges screen that pull. The rates at the lowest frequencies typically rose by half, and at most nearly threefold, while some others fell. In 56 more tests it moved the lowest resonance by over 10% in about a tenth, and at most by a factor of two.", "Spin–orbit coupling is left out.", "In r²SCAN, the added resistivity at 1e20 per cm³ changes by 0.79% without the finest mesh of wavevectors, by relaxation times, and by 5.2% if the second neighbours' own force constants come from the strain alone.", "The pure crystal's own force constants and scattering rates were calculated once beforehand, in 218 core-hours, which the runs below leave out.", "VASP prints its BRMIX warning once in a charged cell's first, rough run, since that starts from neutral atoms' density. That one is harmless."], "on r²SCAN": ["Left free, it lost some of the symmetry of r²SCAN's structure in the small supercell, but gained only 2 meV by that. The single k-point lacks that symmetry too and is the likely cause, so it was relaxed again with the symmetry held, and that is the structure used."], "on PBEsol": ["Left free, it lost some of the symmetry of r²SCAN's structure in the small supercell, but gained only 1 meV by that. The single k-point lacks that symmetry too and is the likely cause, so it was relaxed again with the symmetry held, and that is the structure used."]}, "run_times": ["r²SCAN relaxation in VASP, 6 runs (64 to 216 atoms): 916 to 1,804 s each on 32 vCPUs (AMD EPYC, Intel Xeon).", "r²SCAN relaxation in VASP (64 atoms): 64 s on 16 vCPUs (AMD EPYC).", "r²SCAN force constants in VASP (64 atoms): 629 s on 16 vCPUs (AMD EPYC).", "the change in the force constants, and the supercell's stability, 4 runs: 1 to 2 s each on 4 vCPUs (AMD EPYC).", "r²SCAN force constants in VASP, 2 runs (216 atoms): 1,326 to 2,351 s each on 32 vCPUs (AMD EPYC).", "the T-matrix, and the Boltzmann equation in phono3py, 3 runs: 297 to 408 s each on 16 vCPUs (AMD EPYC, Intel Xeon).", "the scattering's phase shifts, for any resonances, 3 runs: 76 to 89 s each on 16 vCPUs (Intel Xeon).", "HSE06 relaxation in VASP (64 atoms): 557 s on 16 vCPUs (AMD EPYC).", "HSE06 force constants in VASP (64 atoms): 1,417 s on 16 vCPUs (AMD EPYC).", "PBEsol relaxation in VASP, 2 runs (64 atoms): 75 to 109 s each on 16 vCPUs (Intel Xeon).", "PBEsol force constants in VASP (64 atoms): 206 s on 16 vCPUs (AMD EPYC)."]}